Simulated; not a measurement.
{"material": "amorphous Ti₀.₈Ca₀.₂O₁.₈ on Si", "family": "amorphous insulators on silicon, germanium and other cubic channels", "design": {"channel": "Si", "host": "Ti", "guest": "Ca", "share": 0.2, "nitrogen": 0}, "what": "one periodic stack of amorphous Ti₀.₈Ca₀.₂O₁.₈ and Si(001), with two interfaces", "formula": "Ca8Ti32O88Si88", "method": "A stack is periodic, with two abrupt interfaces on Si(001), and has no native oxide, interlayer, hydrogen or fixed charge. The insulator has just enough extra anions to take the electrons of the faces' cut bonds. The insulator was melted and quenched between the faces by the learned potential PET-MAD, with every mass set to 25 u, under restraints that keep the channel whole, its back bonds free of anions, the anions apart and the film unpolarised. Then r²SCAN relaxed it for up to about eight steps at one k-point, with the channel's inner planes held, and lined up the two sides by the potentials at their atoms. The insulator's edges are medians over 6 cells of the glass alone, which PET-MAD quenched and r²SCAN relaxed. They are from PBE0 with 1/ε∞ of exact exchange, in one snapshot of PET-MAD's zero-point and 300 K vibrations. The channel's edges are HSE06's at r²SCAN's lattice, with the valence edge raised as spin–orbit coupling raises r²SCAN's. The code is our DFT code, but for the channel's lattice and spin–orbit shift and the glass's ε∞, which are VASP's.", "check_against_measurements": {"summary": "This method failed its check, against internal photoemission from one group on 12 channels and photoemission from seven groups on silicon. Between channels, a change in the insulator's conduction edge over the channel's valence edge was 0.68 eV off (root mean square), where 0.5 was allowed and predicting no change gives 0.70. A change of insulator was 0.69 eV off for electrons, against 0.64, and 0.87 for holes, against 0.92. Without silica, both were about twice as far off as predicting no change. Against internal photoemission, the conduction edges of insulators other than silica lay 0.5 eV too low on silicon, on average, and 0.5 eV too high on germanium. Barriers for holes were 0.7 eV too high on average, and Al₂O₃'s and HfO₂'s on silicon 0.9 to 2.3 eV too high. Nine of the alloy channels weren't compared, SiGe among them. The channel's gap, which the barrier for electrons subtracts, is unchecked, as are the density, the permittivity and the bonds.", "properties": {}}, "caveats": ["The potential feels no long-range field, and it sets where the ions near the interface end up, and so the interface's dipole. Melting eight pairs again in r²SCAN moved their mean barriers by up to 0.7 eV, and the standard errors leave that out.", "A stack has a gap if r²SCAN gives it over 0.3 eV at its one k-point. The others are averaged in, and the mean is unsound if they are the majority.", "By our own rule, a cell is partly crystallised if its cations' strongest Bragg peak is over half a perfect crystal's. Glassy ones have 0.15 to 0.4 of it, and some lie between.", "The hybrid's gaps of these glasses can miss those of real films by about 2 eV either way. Silica's is 9.9 eV against a measured 8.9 (Afanas'ev and Stesmans, 2000)."], "against_photoemission": "This very pair wasn't compared. In the check's TiO₂ on Si, the barrier for holes is 1.13 eV above one group's measured value. This design may miss by another amount.", "this_stack": {"electron_barrier_ev": 0.102, "hole_barrier_ev": 3.706, "r2scan_gap_at_one_k_point_ev": 0.127}, "mean_of_all_stacks": {"electron_barrier_ev": 0.418, "hole_barrier_ev": 3.389, "percent_with_a_gap": 70.0}, "partly_crystallised": false, "strongest_bragg_peak_of_the_cations": 0.237, "mean_atom_of_the_channel_faces": {"bonds_to_insulator_anions": 2.0, "bonds_to_insulator_cations": 0.0, "bonds_along_the_face": 0.0, "share_with_under_four_bonds": 0.0}, "largest_force_left_ev_angstrom": 0.049, "quench_ps": 14.1, "structure_from_learned_potential": {"lattice_angstrom": [[10.88, 0.0, 0.0], [0.0, 10.88, 0.0], [0.0, 0.0, 30.019]], "sites_fractional": [["Si", 0.982, 0.9853, 0.4489], ["Si", 0.2639, 0.2779, 0.4535], ["Si", 0.0177, 0.5145, 0.4569], ["Si", 0.2316, 0.718, 0.4503], ["Si", 0.5192, 0.0139, 0.4557], ["Si", 0.7244, 0.2234, 0.4533], ["Si", 0.4757, 0.4793, 0.4509], ["Si", 0.7743, 0.7805, 0.4538], ["Si", 0.1188, 0.3755, 0.4076], ["Si", 0.3722, 0.1241, 0.412], ["Si", 0.1253, 0.8696, 0.4081], ["Si", 0.3752, 0.6209, 0.4046], ["Si", 0.6198, 0.3676, 0.4081], ["Si", 0.8681, 0.1237, 0.4059], ["Si", 0.6248, 0.8763, 0.4082], ["Si", 0.8733, 0.6233, 0.4119], ["Si", 0.9971, 0.2483, 0.3627], ["Si", 0.2501, 0.9994, 0.3644], ["Si", 0.9973, 0.7459, 0.3632], ["Si", 0.2465, 0.4968, 0.3613], ["Si", 0.4946, 0.2461, 0.3628], ["Si", 0.7475, 0.9979, 0.3611], ["Si", 0.5011, 0.7505, 0.3627], ["Si", 0.7479, 0.4984, 0.365], ["Si", 0.125, 0.125, 0.3171], ["Si", 0.375, 0.375, 0.3171], ["Si", 0.125, 0.625, 0.3171], ["Si", 0.375, 0.875, 0.3171], ["Si", 0.625, 0.125, 0.3171], ["Si", 0.875, 0.375, 0.3171], ["Si", 0.625, 0.625, 0.3171], ["Si", 0.875, 0.875, 0.3171], ["Si", 0.0, 0.0, 0.2718], ["Si", 0.25, 0.25, 0.2718], ["Si", 0.0, 0.5, 0.2718], ["Si", 0.25, 0.75, 0.2718], ["Si", 0.5, 0.0, 0.2718], ["Si", 0.75, 0.25, 0.2718], ["Si", 0.5, 0.5, 0.2718], ["Si", 0.75, 0.75, 0.2718], ["Si", 0.125, 0.375, 0.2265], ["Si", 0.375, 0.125, 0.2265], ["Si", 0.125, 0.875, 0.2265], ["Si", 0.375, 0.625, 0.2265], ["Si", 0.625, 0.375, 0.2265], ["Si", 0.875, 0.125, 0.2265], ["Si", 0.625, 0.875, 0.2265], ["Si", 0.875, 0.625, 0.2265], ["Si", 0.0, 0.25, 0.1812], ["Si", 0.25, 0.0, 0.1812], ["Si", 0.0, 0.75, 0.1812], ["Si", 0.25, 0.5, 0.1812], ["Si", 0.5, 0.25, 0.1812], ["Si", 0.75, 0.0, 0.1812], ["Si", 0.5, 0.75, 0.1812], ["Si", 0.75, 0.5, 0.1812], ["Si", 0.125, 0.125, 0.1359], ["Si", 0.375, 0.375, 0.1359], ["Si", 0.125, 0.625, 0.1359], ["Si", 0.375, 0.875, 0.1359], ["Si", 0.625, 0.125, 0.1359], ["Si", 0.875, 0.375, 0.1359], ["Si", 0.625, 0.625, 0.1359], ["Si", 0.875, 0.875, 0.1359], ["Si", 0.0018, 0.0018, 0.0885], ["Si", 0.2508, 0.2453, 0.0903], ["Si", 0.9994, 0.5029, 0.0899], ["Si", 0.2489, 0.7498, 0.0898], ["Si", 0.5049, 0.998, 0.0896], ["Si", 0.752, 0.246, 0.0891], ["Si", 0.5018, 0.5018, 0.0917], ["Si", 0.7512, 0.7465, 0.0892], ["Si", 0.1247, 0.3735, 0.0469], ["Si", 0.3796, 0.1222, 0.0444], ["Si", 0.1283, 0.8764, 0.0428], ["Si", 0.3785, 0.6249, 0.0462], ["Si", 0.6268, 0.3788, 0.0469], ["Si", 0.8782, 0.1242, 0.0404], ["Si", 0.6269, 0.8694, 0.0431], ["Si", 0.8773, 0.6262, 0.0416], ["Si", 0.9836, 0.279, 0.9975], ["Si", 0.281, 0.9746, 0.9984], ["Si", 0.9864, 0.7718, 0.9963], ["Si", 0.2706, 0.479, 0.0043], ["Si", 0.48, 0.278, 0.0033], ["Si", 0.7725, 0.9719, 0.9975], ["Si", 0.4831, 0.7602, 0.9972], ["Si", 0.7664, 0.4785, 0.9984], ["Ti", 0.9222, 0.2079, 0.6184], ["O", 0.1983, 0.599, 0.6723], ["Ti", 0.1427, 0.1159, 0.5356], ["O", 0.9362, 0.3249, 0.8577], ["O", 0.8601, 0.0242, 0.6268], ["O", 0.6097, 0.6019, 0.7783], ["O", 0.5147, 0.7497, 0.5644], ["O", 0.0725, 0.1786, 0.659], ["O", 0.1608, 0.1736, 0.8717], ["O", 0.4507, 0.3354, 0.638], ["O", 0.518, 0.4436, 0.8925], ["O", 0.8821, 0.8811, 0.4646], ["Ca", 0.2094, 0.1217, 0.8015], ["O", 0.2101, 0.5423, 0.9613], ["O", 0.3005, 0.7998, 0.5964], ["Ti", 0.6231, 0.3206, 0.6238], ["Ti", 0.9009, 0.8667, 0.6433], ["Ca", 0.7961, 0.2079, 0.8228], ["O", 0.7073, 0.4434, 0.6469], ["Ti", 0.0789, 0.3073, 0.8913], ["O", 0.5263, 0.5438, 0.4966], ["O", 0.6427, 0.0126, 0.7351], ["O", 0.7328, 0.8048, 0.7754], ["O", 0.0658, 0.8572, 0.6375], ["O", 0.6345, 0.9221, 0.6527], ["Ca", 0.4512, 0.2399, 0.7154], ["O", 0.3121, 0.1, 0.6714], ["Ti", 0.0441, 0.49, 0.6434], ["O", 0.1918, 0.3979, 0.6179], ["O", 0.7338, 0.6231, 0.8674], ["O", 0.6684, 0.957, 0.5663], ["O", 0.6203, 0.1717, 0.6644], ["Ti", 0.2354, 0.981, 0.7033], ["Ti", 0.6797, 0.7875, 0.5595], ["O", 0.3892, 0.2214, 0.8802], ["O", 0.007, 0.1608, 0.5704], ["Ti", 0.5178, 0.6044, 0.7222], ["O", 0.0266, 0.6948, 0.7348], ["O", 0.9173, 0.6034, 0.6565], ["O", 0.163, 0.5241, 0.7655], ["Ti", 0.2004, 0.6693, 0.7318], ["O", 0.8694, 0.3731, 0.9887], ["O", 0.2815, 0.3514, 0.6913], ["O", 0.5361, 0.6959, 0.9524], ["Ti", 0.8644, 0.495, 0.8552], ["O", 0.545, 0.236, 0.9567], ["O", 0.8806, 0.8738, 0.9844], ["Ti", 0.7244, 0.1502, 0.7193], ["O", 0.537, 0.4402, 0.726], ["O", 0.2395, 0.0401, 0.9518], ["O", 0.8597, 0.2126, 0.6843], ["Ti", 0.6772, 0.4438, 0.7686], ["O", 0.3777, 0.864, 0.9857], ["Ca", 0.4677, 0.7963, 0.6433], ["O", 0.0456, 0.0525, 0.4904], ["O", 0.3722, 0.3759, 0.9881], ["Ti", 0.3927, 0.8335, 0.7636], ["O", 0.6878, 0.6028, 0.58], ["Ti", 0.5329, 0.2747, 0.8984], ["Ti", 0.1769, 0.7338, 0.6279], ["Ti", 0.2261, 0.226, 0.6387], ["O", 0.3691, 0.6442, 0.7521], ["O", 0.0391, 0.4298, 0.7024], ["O", 0.3634, 0.387, 0.4676], ["O", 0.196, 0.6838, 0.8721], ["Ti", 0.9713, 0.5396, 0.7472], ["O", 0.6764, 0.8779, 0.8638], ["Ti", 0.3564, 0.8604, 0.5363], ["O", 0.9448, 0.554, 0.8083], ["O", 0.7289, 0.405, 0.8249], ["O", 0.2414, 0.9757, 0.5357], ["O", 0.868, 0.1009, 0.7576], ["Ti", 0.6233, 0.003, 0.8988], ["O", 0.2699, 0.9654, 0.8521], ["Ti", 0.9916, 0.1598, 0.7204], ["O", 0.9487, 0.3795, 0.6112], ["Ti", 0.3064, 0.0739, 0.8975], ["O", 0.1018, 0.6145, 0.596], ["O", 0.0461, 0.7239, 0.9503], ["O", 0.4418, 0.5947, 0.6635], ["O", 0.8048, 0.7723, 0.6072], ["O", 0.468, 0.9435, 0.4996], ["O", 0.2463, 0.1716, 0.5856], ["Ca", 0.1813, 0.4682, 0.5438], ["O", 0.7856, 0.2913, 0.4933], ["Ca", 0.3445, 0.5279, 0.8493], ["O", 0.2019, 0.25, 0.5023], ["O", 0.647, 0.161, 0.8729], ["Ca", 0.8179, 0.4107, 0.5467], ["O", 0.6225, 0.118, 0.4681], ["O", 0.9891, 0.4687, 0.5066], ["O", 0.3125, 0.2942, 0.7759], ["Ti", 0.1738, 0.8292, 0.84], ["O", 0.8134, 0.4844, 0.7386], ["O", 0.5084, 0.6662, 0.8623], ["Ti", 0.6898, 0.0415, 0.6183], ["O", 0.5928, 0.3922, 0.5681], ["O", 0.2965, 0.7498, 0.498], ["Ca", 0.9364, 0.8736, 0.7685], ["Ti", 0.3487, 0.4688, 0.6409], ["O", 0.2184, 0.7944, 0.7805], ["O", 0.7089, 0.0108, 0.9508], ["Ti", 0.1977, 0.3672, 0.7437], ["Ti", 0.7566, 0.6069, 0.6412], ["O", 0.0758, 0.2512, 0.7605], ["O", 0.3747, 0.5205, 0.5805], ["O", 0.7227, 0.7467, 0.5033], ["O", 0.961, 0.5273, 0.904], ["O", 0.6667, 0.6763, 0.6852], ["Ti", 0.6323, 0.7426, 0.8295], ["O", 0.8456, 0.8666, 0.6996], ["O", 0.4914, 0.8394, 0.8072], ["O", 0.0301, 0.8891, 0.8335], ["O", 0.5083, 0.8025, 0.719], ["O", 0.0469, 0.2593, 0.9494], ["Ti", 0.6792, 0.8524, 0.7212], ["Ti", 0.6022, 0.5891, 0.909], ["O", 0.7062, 0.5149, 0.9511], ["O", 0.1355, 0.6097, 0.4661], ["O", 0.7528, 0.2191, 0.5974], ["O", 0.3356, 0.9995, 0.7514], ["O", 0.662, 0.2595, 0.757], ["Ti", 0.5297, 0.5467, 0.5569], ["Ti", 0.1108, 0.5955, 0.916], ["O", 0.0851, 0.0128, 0.7289], ["O", 0.4619, 0.0027, 0.9073], ["O", 0.1796, 0.4383, 0.8826], ["O", 0.2655, 0.8172, 0.6911]]}, "structure_after_r2scan": {"lattice_angstrom": [[10.88, 0.0, 0.0], [0.0, 10.88, 0.0], [0.0, 0.0, 30.019]], "sites_fractional": [["Si", 0.9838, 0.9883, 0.4498], ["Si", 0.2685, 0.2832, 0.4529], ["Si", 0.0214, 0.5181, 0.4563], ["Si", 0.233, 0.7216, 0.4502], ["Si", 0.5228, 0.0192, 0.4545], ["Si", 0.7264, 0.2265, 0.4532], ["Si", 0.4768, 0.4841, 0.4502], ["Si", 0.7769, 0.7863, 0.4537], ["Si", 0.1207, 0.3779, 0.4077], ["Si", 0.3741, 0.1276, 0.412], ["Si", 0.1266, 0.8733, 0.4089], ["Si", 0.3762, 0.6251, 0.4046], ["Si", 0.6216, 0.371, 0.4087], ["Si", 0.8709, 0.1266, 0.4068], ["Si", 0.6268, 0.8791, 0.4082], ["Si", 0.8742, 0.6265, 0.4127], ["Si", 0.9989, 0.2497, 0.3626], ["Si", 0.2516, 0.0012, 0.3642], ["Si", 0.999, 0.7481, 0.3635], ["Si", 0.2481, 0.4988, 0.3612], ["Si", 0.4969, 0.2488, 0.3628], ["Si", 0.7505, 0.0004, 0.3612], ["Si", 0.5033, 0.7527, 0.3624], ["Si", 0.7494, 0.5004, 0.3649], ["Si", 0.125, 0.125, 0.3171], ["Si", 0.375, 0.375, 0.3171], ["Si", 0.125, 0.625, 0.3171], ["Si", 0.375, 0.875, 0.3171], ["Si", 0.625, 0.125, 0.3171], ["Si", 0.875, 0.375, 0.3171], ["Si", 0.625, 0.625, 0.3171], ["Si", 0.875, 0.875, 0.3171], ["Si", 0.0, 0.0, 0.2718], ["Si", 0.25, 0.25, 0.2718], ["Si", 0.0, 0.5, 0.2718], ["Si", 0.25, 0.75, 0.2718], ["Si", 0.5, 0.0, 0.2718], ["Si", 0.75, 0.25, 0.2718], ["Si", 0.5, 0.5, 0.2718], ["Si", 0.75, 0.75, 0.2718], ["Si", 0.125, 0.375, 0.2265], ["Si", 0.375, 0.125, 0.2265], ["Si", 0.125, 0.875, 0.2265], ["Si", 0.375, 0.625, 0.2265], ["Si", 0.625, 0.375, 0.2265], ["Si", 0.875, 0.125, 0.2265], ["Si", 0.625, 0.875, 0.2265], ["Si", 0.875, 0.625, 0.2265], ["Si", 0.0, 0.25, 0.1812], ["Si", 0.25, 0.0, 0.1812], ["Si", 0.0, 0.75, 0.1812], ["Si", 0.25, 0.5, 0.1812], ["Si", 0.5, 0.25, 0.1812], ["Si", 0.75, 0.0, 0.1812], ["Si", 0.5, 0.75, 0.1812], ["Si", 0.75, 0.5, 0.1812], ["Si", 0.125, 0.125, 0.1359], ["Si", 0.375, 0.375, 0.1359], ["Si", 0.125, 0.625, 0.1359], ["Si", 0.375, 0.875, 0.1359], ["Si", 0.625, 0.125, 0.1359], ["Si", 0.875, 0.375, 0.1359], ["Si", 0.625, 0.625, 0.1359], ["Si", 0.875, 0.875, 0.1359], ["Si", 0.001, 0.0022, 0.0892], ["Si", 0.2494, 0.2466, 0.0907], ["Si", 0.9979, 0.504, 0.0904], ["Si", 0.2488, 0.7496, 0.0905], ["Si", 0.5042, 0.9983, 0.09], ["Si", 0.7514, 0.2465, 0.0893], ["Si", 0.5014, 0.5014, 0.0917], ["Si", 0.7505, 0.747, 0.0896], ["Si", 0.1228, 0.3753, 0.0477], ["Si", 0.3768, 0.1216, 0.0451], ["Si", 0.1259, 0.8747, 0.0441], ["Si", 0.3773, 0.625, 0.0467], ["Si", 0.6245, 0.377, 0.0465], ["Si", 0.8772, 0.1243, 0.041], ["Si", 0.6257, 0.8695, 0.0436], ["Si", 0.8749, 0.6261, 0.0416], ["Si", 0.9812, 0.281, 0.9998], ["Si", 0.2784, 0.9719, 0.0008], ["Si", 0.9839, 0.7727, 0.9976], ["Si", 0.268, 0.4809, 0.0054], ["Si", 0.4743, 0.2775, 0.0041], ["Si", 0.7716, 0.9718, 0.9992], ["Si", 0.4815, 0.7603, 0.9987], ["Si", 0.7639, 0.4781, 0.9991], ["Ti", 0.9306, 0.2214, 0.6192], ["O", 0.1926, 0.6311, 0.6716], ["Ti", 0.1463, 0.122, 0.5349], ["O", 0.9272, 0.333, 0.86], ["O", 0.8625, 0.0402, 0.6271], ["O", 0.6095, 0.6201, 0.7793], ["O", 0.515, 0.7634, 0.5641], ["O", 0.0812, 0.1975, 0.6591], ["O", 0.1523, 0.1778, 0.8746], ["O", 0.4555, 0.3512, 0.6373], ["O", 0.5137, 0.4425, 0.8919], ["O", 0.8839, 0.8857, 0.4669], ["Ca", 0.2558, 0.1683, 0.81], ["O", 0.2122, 0.5444, 0.961], ["O", 0.303, 0.813, 0.5965], ["Ti", 0.6299, 0.3382, 0.6221], ["Ti", 0.9005, 0.8825, 0.6437], ["Ca", 0.7864, 0.2209, 0.8236], ["O", 0.7111, 0.4609, 0.6465], ["Ti", 0.0716, 0.3114, 0.8935], ["O", 0.53, 0.5537, 0.4953], ["O", 0.6576, 0.0332, 0.737], ["O", 0.7341, 0.8222, 0.777], ["O", 0.0632, 0.8681, 0.6356], ["O", 0.6355, 0.9449, 0.6535], ["Ca", 0.4648, 0.268, 0.7135], ["O", 0.3217, 0.1278, 0.6754], ["Ti", 0.045, 0.5061, 0.6436], ["O", 0.1989, 0.4161, 0.6197], ["O", 0.7302, 0.6303, 0.8689], ["O", 0.6675, 0.973, 0.5664], ["O", 0.6279, 0.1928, 0.6654], ["Ti", 0.2421, 0.0097, 0.7072], ["Ti", 0.6802, 0.8029, 0.5589], ["O", 0.3817, 0.2174, 0.8742], ["O", 0.0127, 0.1729, 0.5718], ["Ti", 0.5194, 0.6277, 0.7221], ["O", 0.0236, 0.7164, 0.7362], ["O", 0.9196, 0.6198, 0.6553], ["O", 0.164, 0.5519, 0.7652], ["Ti", 0.1981, 0.697, 0.7318], ["O", 0.8678, 0.3745, 0.9886], ["O", 0.2935, 0.3804, 0.6937], ["O", 0.5339, 0.6965, 0.953], ["Ti", 0.8649, 0.5029, 0.8564], ["O", 0.5298, 0.234, 0.9556], ["O", 0.8784, 0.8739, 0.9842], ["Ti", 0.7327, 0.1714, 0.7189], ["O", 0.5442, 0.4632, 0.7249], ["O", 0.2307, 0.0352, 0.9541], ["O", 0.8706, 0.226, 0.6847], ["Ti", 0.68, 0.464, 0.7678], ["O", 0.3763, 0.8639, 0.9864], ["Ca", 0.4659, 0.8193, 0.6445], ["O", 0.0456, 0.055, 0.4924], ["O", 0.3684, 0.3768, 0.989], ["Ti", 0.3925, 0.8538, 0.7648], ["O", 0.6857, 0.621, 0.5813], ["Ti", 0.522, 0.2742, 0.8977], ["Ti", 0.1722, 0.7457, 0.6234], ["Ti", 0.2345, 0.2438, 0.6385], ["O", 0.3687, 0.6675, 0.7502], ["O", 0.0432, 0.4494, 0.7037], ["O", 0.3659, 0.3929, 0.4691], ["O", 0.1993, 0.6854, 0.8722], ["Ti", 0.9733, 0.5592, 0.7482], ["O", 0.6691, 0.8833, 0.8668], ["Ti", 0.3616, 0.8677, 0.5353], ["O", 0.9494, 0.5592, 0.8094], ["O", 0.7269, 0.4191, 0.824], ["O", 0.2479, 0.9864, 0.5362], ["O", 0.879, 0.1311, 0.7605], ["Ti", 0.6184, 0.0083, 0.9014], ["O", 0.2609, 0.9718, 0.8549], ["Ti", 0.0039, 0.1769, 0.7219], ["O", 0.9541, 0.3939, 0.612], ["Ti", 0.298, 0.0737, 0.9007], ["O", 0.1012, 0.6233, 0.5928], ["O", 0.0481, 0.7265, 0.9517], ["O", 0.4417, 0.6149, 0.664], ["O", 0.8035, 0.7894, 0.6076], ["O", 0.472, 0.9485, 0.4989], ["O", 0.2504, 0.1827, 0.5869], ["Ca", 0.184, 0.4794, 0.5415], ["O", 0.7877, 0.2918, 0.4941], ["Ca", 0.3399, 0.5225, 0.8472], ["O", 0.2061, 0.2531, 0.5019], ["O", 0.6411, 0.1658, 0.8739], ["Ca", 0.8232, 0.4167, 0.5444], ["O", 0.6249, 0.1218, 0.469], ["O", 0.9936, 0.4716, 0.5064], ["O", 0.3293, 0.3535, 0.7833], ["Ti", 0.1701, 0.8318, 0.8415], ["O", 0.8148, 0.5076, 0.7375], ["O", 0.505, 0.668, 0.8626], ["Ti", 0.693, 0.0589, 0.6174], ["O", 0.5987, 0.4098, 0.5675], ["O", 0.2973, 0.7564, 0.4982], ["Ca", 0.9396, 0.8957, 0.7698], ["Ti", 0.3562, 0.4861, 0.6398], ["O", 0.217, 0.8149, 0.7812], ["O", 0.7048, 0.0152, 0.953], ["Ti", 0.2105, 0.3963, 0.7452], ["Ti", 0.757, 0.6252, 0.641], ["O", 0.1128, 0.2585, 0.7586], ["O", 0.3793, 0.5354, 0.5796], ["O", 0.7231, 0.7544, 0.5039], ["O", 0.9586, 0.5367, 0.9048], ["O", 0.6677, 0.6946, 0.6856], ["Ti", 0.627, 0.7467, 0.832], ["O", 0.8485, 0.8821, 0.7004], ["O", 0.4861, 0.8485, 0.8096], ["O", 0.0203, 0.8718, 0.837], ["O", 0.5132, 0.8243, 0.7209], ["O", 0.0466, 0.2629, 0.9516], ["Ti", 0.6839, 0.8704, 0.7233], ["Ti", 0.599, 0.5893, 0.9103], ["O", 0.703, 0.5126, 0.951], ["O", 0.1389, 0.6129, 0.4676], ["O", 0.7587, 0.2361, 0.598], ["O", 0.337, 0.0248, 0.7569], ["O", 0.664, 0.2797, 0.756], ["Ti", 0.5325, 0.5643, 0.5551], ["Ti", 0.1122, 0.6011, 0.9169], ["O", 0.0795, 0.0234, 0.725], ["O", 0.4563, 0.0103, 0.9104], ["O", 0.174, 0.4393, 0.8829], ["O", 0.2745, 0.85, 0.6947]]}, "definitions": "The barrier for holes is the channel's valence edge less the insulator's, and that for electrons is the insulator's conduction edge less the channel's. By our own rule, the glass's valence edge passes over one filled level for every 20 anions, which in oxides usually puts it 0.2 to 0.7 eV under the highest, and with nitrogen can put it further. Its conduction edge passes over up to as many empty levels that are spread over fewer than ten atoms.", "run_times": ["r²SCAN and HSE06 on the channel's crystal in our DFT code (8 atoms): 26 s on 16 vCPUs (Intel Xeon).", "melt, quench and vibrations of the glass with PET-MAD, 6 runs (112 atoms): 832 to 1,968 s each on 4 vCPUs (AMD EPYC, Intel Xeon).", "r²SCAN relaxation of the glass in our DFT code, 6 runs (112 atoms): 443 to 1,408 s each on 16 vCPUs (Intel Xeon).", "levels of the glass in our DFT code, once with HSE06 and twice with dielectric-dependent PBE0, 6 runs (112 atoms): 625 to 1,072 s each on 16 vCPUs (Intel Xeon).", "melt and quench of the insulator on the channel with PET-MAD, 10 runs (216 atoms): 428 to 1,258 s each on 16 vCPUs (AMD EPYC, Intel Xeon).", "r²SCAN relaxation of the stack in our DFT code, 10 runs (216 atoms): 122 to 504 s each on 16 vCPUs (AMD EPYC, Intel Xeon)."]}